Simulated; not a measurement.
{"formula": "CuPtSbSe3", "space_group": "P2_12_12_1", "property": "orbital make-up of the electronic states", "method": {"name": "r²SCAN, with Löwdin's projections of the states", "program": "our DFT code", "known_error": "In our tests on 61 crystals, our DFT code and VASP agreed within 0.05 eV on a centre and 1 point on a share nine times in ten, but another choice of orbitals often changes a share by 10 to 60% of itself, and typically moves a centre by 0.1 eV, or by 0.3 for an early metal's d and 0.7 for a metal's p."}, "notes": ["Our DFT code projects the states on free atoms' orbitals, made orthogonal by Löwdin's method, and our own script averages over energy, so counts and shares are approximate.", "A shell's centre is the mean energy of the middle 80% of its filled states, over all its element's atoms, and its marks are the means around their 10% and 90% points. Its count includes its share of the bonds, so a formally empty shell has one too.", "Energies are from the valence-band top, and states are counted down to −12 eV, or −17 for Sb 5s, Sb 5p and Se 4p. A shell may have gaps between its marks, so its centre is a mean and needn't be a level. Weight in a distant band can pull a mark far out, and the centre too.", "The shares of the highest filled and the lowest empty state are means over any states that are degenerate with them. Those within 0.3 eV can differ, since a flatter band nearby can outweigh that state.", "The rest of the states lies in shells that aren't named, such as most elements' outer s, or in no orbital, as between the atoms. Most metals' empty p shells aren't projected on, so their neighbours' counts and shares take in part of that weight.", "These states are calculated without spin–orbit coupling, which would split Pt 5d, Sb 5p and Se 4p.", "The remaining notes are on the crystal's structure and ground state.", "r²SCAN puts Cu's and Ag's filled d levels too high, so such a compound's gap is typically 0.6 to 1.1 eV too narrow, and can close."], "caution": "The crystal's structure or ground state is in some doubt; see the notes after the results.", "values": {"filled_shells": {"Cu 3d": {"electrons_per_atom": 9.7, "centre_eV": -2.09, "lower_mark_eV": -3.6, "upper_mark_eV": -0.8}, "Pt 5d": {"electrons_per_atom": 8.8, "centre_eV": -3.25, "lower_mark_eV": -5.5, "upper_mark_eV": -1.4}, "Sb 5s": {"electrons_per_atom": 1.9, "centre_eV": -8.78, "lower_mark_eV": -12.0, "upper_mark_eV": -2.6}, "Sb 5p": {"electrons_per_atom": 2.6, "centre_eV": null, "lower_mark_eV": null, "upper_mark_eV": -1.1}, "Se 4p": {"electrons_per_atom": 4.5, "centre_eV": -3.64, "lower_mark_eV": -6.2, "upper_mark_eV": -0.8}}, "shares_within_0.3_eV_of_the_valence_band_top_percent": {"Se 4p": 49, "Cu 3d": 28, "Pt 5d": 11, "Sb 5p": 5, "Sb 5s": 2, "the rest": 5}, "shares_within_0.3_eV_of_the_conduction_band_bottom_percent": {"Sb 5p": 39, "Se 4p": 30, "Pt 5d": 12, "Cu 3d": 5, "the rest": 14}, "shares_of_the_highest_filled_state_percent": {"Se 4p": 53, "Cu 3d": 29, "Pt 5d": 12, "Sb 5p": 2, "the rest": 4}, "shares_of_the_lowest_empty_state_percent": {"Sb 5p": 37, "Se 4p": 22, "Pt 5d": 14, "Cu 3d": 4, "Sb 5s": 1, "the rest": 22}}, "structure": {"cell": {"a": 5.078, "b": 7.986, "c": 13.235}, "sites": [["Cu", "4a", 0.033, 0.1142, 0.4435], ["Pt", "4a", 0.0165, 0.6403, 0.7471], ["Sb", "4a", 0.0917, 0.1287, 0.1406], ["Se", "4a", 0.2369, 0.1392, 0.9146], ["Se", "4a", 0.2447, 0.6295, 0.9119], ["Se", "4a", 0.2523, 0.6165, 0.2013]], "relaxed_in": "r²SCAN", "starting_structure": "a calculated one from the Open Quantum Materials Database"}, "ground_state": {"method": "r²SCAN", "program": "our DFT code", "energy_above_hull_meV_per_atom": 20, "magnetic_order": "none"}, "notes_on_the_results": {"notes": ["Part of Sb 5p lies far down, among the s bands, which pull its lower mark down to −9.4 eV, and can pull its centre too, which comes out at −3.81 eV, so neither is given as a value.", "The remaining notes are on the crystal's structure and ground state.", "The ground state's band edges weren't searched for again with spin–orbit coupling, so its gap with that may be too wide."]}, "run_times": {"this_property": ["Our DFT code, r²SCAN single point with density of states (24 atoms, 72 k-points, 385-point k-mesh for the density of states): 2.5 min on 16 vCPUs (AMD EPYC)."]}}